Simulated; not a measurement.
{"formula": "V3Cr3B8", "space_group": "Pmm2", "property": "Bader charges", "method": {"name": "r²SCAN, with Bader's analysis of the density", "program": "our DFT code", "known_error": "In our tests on over 100 crystals, our DFT code's and VASP's mean charges of an element differed by 0.01 e in the median, and by about 0.3 e at most, in perchlorates, where our DFT code's match a calculation with all the electrons."}, "notes": ["Sites are numbered by element in the order of the structure's list, and are given only where an element's atoms differ by 0.05 e or more.", "A Bader charge is not an oxidation state: in a salt it's usually smaller, and in an alloy it also counts how the atoms share the space.", "Our own script averages the atoms' charges, and gives any maximum of the density on a bond between two like atoms of a non-metal or metalloid to those atoms.", "Electrons between the atoms, as in an electride, count as an atom's unless the density has a maximum there.", "The remaining notes are on the crystal's structure and ground state.", "r²SCAN puts the magnetic metals Cr, Fe and Co too low in energy beside many of their compounds, so one that has been made can seem unstable, most of all where that element is among its competing phases.", "r²SCAN can give a metal moments that are too large, or that the real one lacks, and can choose the wrong order."], "structure": {"cell": {"a": 2.952, "b": 2.983, "c": 13.01}, "sites": [["V", "1a", 0, 0, 0], ["V", "1b", 0, 0.5, 0.3111], ["V", "1c", 0.5, 0, 0.8103], ["Cr", "1a", 0, 0, 0.625], ["Cr", "1d", 0.5, 0.5, 0.1233], ["Cr", "1d", 0.5, 0.5, 0.497], ["B", "1a", 0, 0, 0.1736], ["B", "1a", 0, 0, 0.4511], ["B", "1b", 0, 0.5, 0.7432], ["B", "1b", 0, 0.5, 0.8761], ["B", "1c", 0.5, 0, 0.2452], ["B", "1c", 0.5, 0, 0.3782], ["B", "1d", 0.5, 0.5, 0.6702], ["B", "1d", 0.5, 0.5, 0.9483]], "relaxed_in": "r²SCAN", "starting_structure": "a calculated one from the Materials Project"}, "values": {"mean_charges_e": {"V": 1.27, "Cr": 0.82, "B": -0.78}, "charges_of_unlike_sites_e": {"V1": 1.16, "V2": 1.33, "V3": 1.32, "Cr1": 0.86, "Cr2": 0.74, "Cr3": 0.86, "B1": -0.81, "B2": -0.78, "B3": -0.73, "B4": -0.78, "B5": -0.74, "B6": -0.73, "B7": -0.78, "B8": -0.91}, "mean_basin_volumes_Å3": {"V": 8.0, "Cr": 9.0, "B": 7.9}}, "ground_state": {"method": "r²SCAN", "program": "our DFT code", "energy_above_hull_meV_per_atom": 4, "magnetic_order": "antiferromagnetic"}, "run_times": {"this_property": ["Our DFT code, r²SCAN single point with Bader charges (28 atoms, 420 k-points, spin-polarised): 3.0 min on 16 vCPUs (AMD EPYC)."]}}